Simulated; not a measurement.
{"formula": "Ni5Cu6Zn", "space_group": "Cmmm", "property": "Bader charges", "method": {"name": "r²SCAN, with Bader's analysis of the density", "program": "our DFT code", "known_error": "In our tests on over 100 crystals, our DFT code's and VASP's mean charges of an element differed by 0.01 e in the median, and by about 0.3 e at most, in perchlorates, where our DFT code's match a calculation with all the electrons."}, "notes": ["A Bader charge is not an oxidation state: in a salt it's usually smaller, and in an alloy it also counts how the atoms share the space.", "Our own script averages the atoms' charges, and gives any maximum of the density on a bond between two like atoms of a non-metal or metalloid to those atoms.", "Electrons between the atoms, as in an electride, count as an atom's unless the density has a maximum there."], "caution": "The crystal's structure or ground state is in some doubt; see the notes after the results.", "values": {"mean_charges_e": {"Ni": -0.05, "Cu": -0.01, "Zn": 0.32}, "mean_basin_volumes_Å3": {"Ni": 11.2, "Cu": 11.0, "Zn": 10.9}}, "structure": {"cell": {"a": 3.971, "b": 11.913, "c": 5.631}, "sites": [["Ni", "2a", 0, 0, 0], ["Ni", "4i", 0, 0.3338, 0], ["Ni", "4j", 0, 0.3332, 0.5], ["Cu", "4l", 0, 0.5, 0.2451], ["Cu", "8n", 0, 0.1684, 0.2474], ["Zn", "2d", 0, 0, 0.5]], "relaxed_in": "r²SCAN", "starting_structure": "a calculated one from the Alexandria database"}, "ground_state": {"method": "r²SCAN", "program": "our DFT code", "energy_above_hull_meV_per_atom": 88, "magnetic_order": "none"}, "notes_on_the_results": {"notes": ["The remaining notes are on the crystal's structure and ground state.", "Started from a learned potential's guess instead, DFT relaxes the crystal into another form, with space group Cmmm and 11.07 Å³ per atom, which is 32 meV per atom lower, and which the energy above the hull doesn't count."]}, "run_times": {"this_property": ["Our DFT code, r²SCAN single point with Bader charges (12 atoms, 648 k-points): 2.4 min on 4 vCPUs (Intel Xeon)."]}}